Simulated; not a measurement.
{"formula": "Tl2MnCrF6", "space_group": "I4/mmm", "property": "magnetic ground state among collinear orders", "method": {"name": "r²SCAN+U (U = 1.7 eV on Mn and 1 eV on Cr)", "program": "dft", "known_error": "On oxides and halides with a U in our tests, it told rightly whether a magnet has a net moment or is an antiferromagnet in 158 of 184, missed measured ordered moments by 0.3 μB on average, and gave an order to 10 of 11 that really have none. Its competing phases and elements may have used any of our builds. Put on one zero, their energies agreed within 0.13 meV per atom in nine of ten, but about one magnetic run in fifty ended in another state."}, "notes": ["The moments are spins alone, and a site's is that within a sphere whose radius is about 0.4 of its atom's shortest bond.", "A label such as F2 counts that element's sites, in the structure's order.", "The values with spin–orbit coupling rest on a further run, with no atom moved and the spins started along c. All the others leave it out.", "In our tests on five chlorides and bromides, the gap in r²SCAN with a U was up to 1.5 eV too narrow. We have tested no fluoride, whose gap may be several eV too narrow.", "With spin–orbit coupling a gap in r²SCAN+U is usually too narrow, so it needn't be nearer the real one than the gap without."], "caution": "Some of these results are doubtful; see the notes after them.", "values": {"magnetic_order": "antiferromagnetic", "kind_of_order_is_decided_in_this_method": true, "net_moment_μB_per_formula_unit": 0.0, "site_moments_μB": {"Mn": [4.21, -4.21], "Cr": [3.12, -3.12], "F2": [0.03, -0.03]}, "with_spin_orbit": {"sizes_of_spin_moments_μB": {"Mn": 4.21, "Cr": 3.12}}, "without_it_on_the_same_k_points": {"sizes_of_spin_moments_μB": {"Mn": 4.21, "Cr": 3.12}}, "list_of_orders": [{"order": "the ground state's order (spins opposed in none of the Cr–Mn pairs at 4.13 Å and all at 4.50 Å)", "energy_meV_per_magnetic_atom": -7.8}, {"order": "spins opposed in half of the Cr–Mn pairs at 4.13 Å and all at 4.50 Å", "energy_meV_per_magnetic_atom": -0.9}, {"order": "parallel spins", "energy_meV_per_magnetic_atom": 0}, {"order": "spins opposed in half of the Cr–Mn pairs at 4.13 Å and half at 4.50 Å", "energy_meV_per_magnetic_atom": 2.8}, {"order": "Cr opposed to Mn (spins opposed in all of the Cr–Mn pairs at 4.13 Å and all at 4.50 Å)", "energy_meV_per_magnetic_atom": 6.1}]}, "structure": {"cell": {"a": 5.837, "c": 9.017}, "sites": [["Tl", "4d", 0, 0.5, 0.25], ["Mn", "2a", 0, 0, 0], ["Cr", "2b", 0, 0, 0.5], ["F", "4e", 0, 0, 0.2301], ["F", "8h", 0.2587, 0.2587, 0]], "relaxed_in": "r²SCAN+U (U = 1.7 eV on Mn and 1 eV on Cr)", "starting_structure": "a calculated one from the Alexandria database"}, "ground_state": {"method": "r²SCAN+U", "program": "dft", "energy_above_hull_meV_per_atom": 25}, "notes_on_the_results": {"notes": ["By their coarse meshes of k-points, the list's energies can be several meV off.", "Spins are parallel out to 4.13 Å, and opposed in all of the Cr–Mn pairs at 4.51 Å and in none of the Cr–Cr pairs at 5.84 Å. The spins form alternating (001) layers, 4.5 Å apart. The pairs that F bridges at over 140° are Cr–F–Mn at 4.13 Å (180°), all parallel; and Cr–F–Mn at 4.51 Å (180°), all opposed.", "This is the lowest state found from seven collinear starts. The list's distances and energies, per Mn or Cr atom, are from rougher runs with fewer k-points, on the structure relaxed from parallel spins. With the two compared states relaxed and with the full k-points, this state lies 7.9 meV per Mn or Cr atom below parallel spins. The list leaves out further states, from +7.3 up.", "The electrons with a U may settle in several states, and this is the lowest that a search found in this cell."]}}